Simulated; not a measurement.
{"formula": "La4As2O4S5", "space_group": "P1", "property": "band gap", "method": {"name": "HSE06, without phonons or spin–orbit coupling, but for the values that name the coupling", "program": "dft", "known_error": "In our tests on 150 semiconductors to which it gave 1 to 4 eV, HSE06 missed the measured gap by 0.3 eV on average, and was up to about 1 eV too narrow in ionic ones."}, "notes": ["HSE06's band edges were sought on its k-mesh, at points where the ground state's bands lie at or near their edges, and where its own levels pointed to a narrower gap. So a place that symmetry doesn't fix is usually taken from those bands, and is only rough.", "Coordinates of k are in the reciprocal axes of the conventional cell."], "caution": "The crystal's structure or ground state is in some doubt; see the notes after the results.", "values": {"band_gap_eV": 2.63, "gap_type": "indirect", "valence_top_at": "near k = (−0.49, 0.33, 0.57)", "conduction_bottom_at": "zone-boundary point k = (0, 0.5, 0)", "least_direct_gap_eV": 2.75, "least_direct_gap_at": "near k = (0.49, 0.08, −0.34)", "band_gap_with_spin_orbit_eV": 2.62}, "structure": {"cell": {"a": 4.19, "b": 8.306, "c": 9.572, "alpha": 100.17, "beta": 104.66, "gamma": 92.24}, "sites": [["La", "1a", 0, 0, 0], ["La", "1a", 0.0089, 0.4961, 0.9889], ["La", "1a", 0.3453, 0.1878, 0.7309], ["La", "1a", 0.3503, 0.6951, 0.7333], ["As", "1a", 0.6344, 0.9479, 0.3474], ["As", "1a", 0.9014, 0.3907, 0.369], ["O", "1a", 0.4285, 0.4695, 0.8575], ["O", "1a", 0.4327, 0.9724, 0.8719], ["O", "1a", 0.926, 0.2172, 0.8624], ["O", "1a", 0.9342, 0.7253, 0.8667], ["S", "1a", 0.086, 0.1383, 0.3808], ["S", "1a", 0.5248, 0.2996, 0.1539], ["S", "1a", 0.7236, 0.7532, 0.1745], ["S", "1a", 0.7192, 0.423, 0.5729], ["S", "1a", 0.781, 0.8895, 0.5735]], "relaxed_in": "r²SCAN", "starting_structure": "a calculated one from the Materials Project"}, "ground_state": {"method": "r²SCAN", "program": "dft", "energy_above_hull_meV_per_atom": 47, "band_gap_eV": 2.04, "magnetic_order": "none"}, "notes_on_the_results": {"notes": ["The gap with spin–orbit coupling is HSE06's, less the 0.01 eV that the coupling takes from the gap in r²SCAN on this structure.", "The remaining notes are on the crystal's structure and ground state.", "The crystal's relaxation moved far from the starting structure."]}, "run_times": {"this_property": ["HSE06 single point with band energies (15 atoms, 30 k-points, bands at 9 k-points): 47 s on 16 vCPUs (AMD EPYC).", "r²SCAN+SOC single point with band energies (15 atoms, 30 k-points, with a search for the band edges over many further k-points): 1.9 min on 16 vCPUs (AMD EPYC).", "Together these used 43 vCPU-minutes.", "Of these, the runs added for a study of the band edges with spin–orbit coupling (methods run: r²SCAN+SOC) used 30 vCPU-minutes.", "A calculation may also rest on runs that weren't added for it."]}}